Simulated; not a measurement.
{"formula": "Ba6NiPdAu2", "space_group": "R3", "property": "Bader charges", "method": {"name": "r²SCAN, with Bader's analysis of the density", "program": "our DFT code", "known_error": "In our tests on over 100 crystals, our DFT code's and VASP's mean charges of an element differed by 0.01 e in the median, and by about 0.3 e at most, in perchlorates, where our DFT code's match a calculation with all the electrons."}, "notes": ["A Bader charge is not an oxidation state: in a salt it's usually smaller, and in an alloy it also counts how the atoms share the space.", "Our own script averages the atoms' charges, and gives any maximum of the density on a bond between two like atoms of a non-metal or metalloid to those atoms.", "Electrons between the atoms, as in an electride, count as an atom's unless the density has a maximum there.", "The values leave out spin–orbit coupling."], "values": {"mean_charges_e": {"Ba": 1.02, "Ni": -1.53, "Pd": -1.59, "Au": -1.49}, "mean_basin_volumes_Å3": {"Ba": 38.4, "Ni": 41.1, "Pd": 45.0, "Au": 48.5}}, "structure": {"cell": {"a": 7.995, "c": 22.389}, "sites": [["Ba", "9b", 0.0014, 0.3572, 0], ["Ba", "9b", 0.0103, 0.6494, 0.4983], ["Ni", "3a", 0, 0, 0.7455], ["Pd", "3a", 0, 0, 0.2458], ["Au", "3a", 0, 0, 0.4248], ["Au", "3a", 0, 0, 0.9262]], "relaxed_in": "r²SCAN", "starting_structure": "a calculated one from the Alexandria database"}, "ground_state": {"method": "r²SCAN", "program": "our DFT code", "energy_above_hull_meV_per_atom": 87, "magnetic_order": "none"}, "run_times": {"this_property": ["Our DFT code, r²SCAN single point with Bader charges (10 atoms, 245 k-points): 31 s on 16 vCPUs (AMD EPYC)."]}}